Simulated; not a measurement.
{"formula": "Li2Mn3F8", "space_group": "P-1", "property": "electric field gradients and quadrupole couplings", "method": {"name": "r²SCAN+U (U = 1.7 eV on Mn)", "program": "dft", "known_error": "In our tests on 74 crystals, none a known magnet or with a U, 83 quadrupole couplings lay typically 10% from the measured ones, but small ones can be far off, and in four salts with nearly degenerate d orbitals Fe's Mössbauer splittings were mostly 1.6 to 3 times too large."}, "notes": ["The gradients are for atoms at rest. Vzz is the tensor's principal value of largest size. A coupling is the size of eQVzz/h, for the isotope's tabulated quadrupole moment Q (Stone, IAEA, INDC(NDS)-0833, 2021). A site's number counts its element's sites in the structure's order.", "The gradients are those of the magnetic state, whose order, uneven filling of the orbitals or slight distortion can give a site a gradient or an asymmetry that the structure's symmetry forbids. Where it makes a site's atoms differ, the largest is given. An NQR line leaves out the hyperfine field of that order, which would split it.", "The remaining notes are on the crystal's structure and ground state.", "In our tests on five chlorides and bromides, the gap in r²SCAN with a U was up to 1.5 eV too narrow. We have tested no fluoride, whose gap may be several eV too narrow.", "r²SCAN+U can choose the wrong magnetic order, or give one to a crystal that really has none."], "caution": "Some of these results are doubtful; see the notes after them.", "structure": {"cell": {"a": 5.308, "b": 5.841, "c": 5.927, "alpha": 72.05, "beta": 89.86, "gamma": 61.77}, "sites": [["Li", "2i", 0.4618, 0.0856, 0.2576], ["Mn", "1a", 0, 0, 0], ["Mn", "2i", 0.2291, 0.532, 0.6534], ["F", "2i", 0.2208, 0.2309, 0.9532], ["F", "2i", 0.2242, 0.257, 0.4661], ["F", "2i", 0.2901, 0.7678, 0.8164], ["F", "2i", 0.3135, 0.7516, 0.3236]], "relaxed_in": "r²SCAN+U (U = 1.7 eV on Mn)", "starting_structure": "a calculated one from the Materials Project"}, "values": {"sites": {"Li": {"Vzz_1e21_V_per_m2": 0.086, "asymmetry": 0.58, "isotope": "7Li", "quadrupole_coupling_size_MHz": 0.083, "highest_NQR_line_MHz": 0.044}, "Mn1": {"Vzz_1e21_V_per_m2": 2.47, "asymmetry": 0.62, "Vzz_axis": "at 89° to its shortest bond (to F)", "isotope": "55Mn", "quadrupole_coupling_size_MHz": 19.7, "highest_NQR_line_MHz": 5.55}, "Mn2": {"Vzz_1e21_V_per_m2": -1.59, "asymmetry": 0.31, "Vzz_axis": "at 32° to its shortest bond (to F)", "isotope": "55Mn", "quadrupole_coupling_size_MHz": 12.7, "highest_NQR_line_MHz": 3.74}, "F1": {"Vzz_1e21_V_per_m2": 4.72, "asymmetry": 0.69}, "F2": {"Vzz_1e21_V_per_m2": -4.09, "asymmetry": 0.33}, "F3": {"Vzz_1e21_V_per_m2": -5.05, "asymmetry": 0.96}, "F4": {"Vzz_1e21_V_per_m2": -4.17, "asymmetry": 0.35}}}, "ground_state": {"method": "r²SCAN+U", "program": "dft", "energy_above_hull_meV_per_atom": 22, "magnetic_order": "ferrimagnetic"}, "notes_on_the_results": {"notes": ["By Löwdin's projections, Mn1's d orbitals hold 5.20 electrons, and dxy + dx²−y² − (dxz + dyz)/2 − dz² is +0.01, with z along the axis of Vzz; Mn2's d orbitals hold 5.19 electrons, and dxy + dx²−y² − (dxz + dyz)/2 − dz² is −0.01, with z along the axis of Vzz. These counts move charge from anions to cations, so they compare only between sites with like neighbours, and to about 0.03 electron. A positive imbalance makes Vzz more positive, but uneven p orbitals, which aren't counted, often outweigh it.", "Where the asymmetry is near 1, Vzz's sign and axis say little.", "The remaining notes are on the crystal's structure and ground state.", "Learned potentials relaxed some other structures of this formula and put them higher, and DFT didn't calculate them, so one may still be lower."]}, "run_times": {"this_property": ["r²SCAN+U single point with electric field gradients (13 atoms, 280 k-points, spin-polarised): 25 s on 16 vCPUs (Intel Xeon).", "r²SCAN+U single point (13 atoms, 280 k-points, spin-polarised): 38 s on 16 vCPUs (Intel Xeon).", "Together these used 17 vCPU-minutes."]}}